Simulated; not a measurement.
{"formula": "Rb2SnBr6", "space_group": "Fm-3m", "property": "the band gap in LAK, TASK, mTASK or HLE17, semilocal stand-ins for a hybrid", "method": {"name": "a meta-GGA made for gaps, starting from the crystal as relaxed in r²SCAN+rVV10", "program": "VASP 6.6.1", "settings": {"functional": "TASK"}, "run_in": "TASK", "in_general": "Each meta-GGA is self-consistent on the ground state's structure and magnetic order, without spin–orbit coupling. Against measured gaps, our mean signed errors for s–p semiconductors and for insulators over 4.5 eV were: TASK +0.1 and −0.5 eV, mTASK +0.4 and +0.5, LAK −0.2 and −2.4, HLE17 −0.3 and −1.7, and r²SCAN −0.6 and −2.5. All were low for oxides with empty d shells, and TASK averaged −0.7 in oxides and fluorides. VASP gives the levels, and our own scripts find the band edges. Any check in GPAW calls Libxc through a wrapper of our own for LAK and HLE17, and makes some of its PAW files afresh."}, "structure": {"cell": {"a": 10.588}, "sites": [["Rb", "8c", 0.25, 0.25, 0.25], ["Sn", "4a", 0, 0, 0], ["Br", "24e", 0.2468, 0, 0]], "relaxed_in": "r²SCAN+rVV10", "starting_structure": "a calculated one from the Materials Project"}, "values": {"band_gap_in_TASK_in_eV": 2.24, "excess_of_the_least_direct_gap_over_the_band_gap_in_TASK_in_eV": 0}, "notes_on_the_results": {"notes": ["Band gap in TASK, by VASP, on the structure that r²SCAN+rVV10 gave: 2.24 eV, direct, at Γ.", "Band gap in r²SCAN+rVV10 itself, by our DFT code in the ground state: 1.55 eV, direct, at Γ."]}, "run_times": {"this_calculation": ["VASP, TASK ground state and band-edge search (9 atoms, 3×3×3 k-mesh): 87 s on 16 vCPUs (Intel Xeon)."]}}